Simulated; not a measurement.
{"property": "migration barrier of a dopant or an impurity", "host": "Ge", "host_structure": "diamond-cubic", "guest": "Pd", "defect": "interstitial Pd", "charge": 0, "unpaired_electrons": 0, "choice_of_charge": "A rough first look in r²SCAN tried the charges +2, +1 and 0, and set aside +2 and +1, for which it had no lowest form that held its carriers. This one was taken as the only one left. It needn't be the stable one at a given Fermi level.", "definition": "The highest point of the lowest path that was found on which the guest can travel without end in at least one direction, counted from the defect's lowest form (a form is a relaxed local minimum), at a fixed charge and spin. As for diffusion in equilibrium, the path needn't pass through that form, though a guest that starts there has to get out of it first. The guest may take a host atom's site while that atom stays beside it (within 3.3 Å for the lowest form, unless the path has a lower one, and about 4.7 Å on the way, or 0.3 Å more in the larger cell). It leaves out the energy to form the defect, and any trapping at others.", "method": "Plane-wave PAW DFT in our DFT code, on the host's r²SCAN lattice, with the supercell fixed and all atoms free. Forms were relaxed from many starts and joined by climbing-image elastic bands, in r²SCAN at 420 eV, in 64 sites with 2×2×2 k-points. The search then went on from its low forms and hops in 216 sites with one mean-value k-point. In all it took 49 relaxations and 25 bands in r²SCAN. r²SCAN's barrier is from single points on the deciding structures, at 520 eV with 2×2×2 k-points. HSE06's adds to each of those the change from r²SCAN to HSE06 in the 64-site cell, where both relaxed the forms and the bands. HSE06 had no search of its own. The barrier has no spin polarisation. Single points at 420 eV, with the searches' k-points, then tested the lowest form and the highest saddle against r²SCAN's triplet and, if that lay under 2.5 eV above, against a start with opposite spins. Warnings about magnetism can come from those. There is no zero-point, thermal, spin–orbit or added dispersion term.", "known_errors": "Against measured barriers of interstitials, r²SCAN missed 13 in covalent semiconductors, mostly silicon, by 0.11 eV on average (at worst 0.75 too low); 5 of H, Li and He in TiO₂, SnO₂ and In₂O₃ by 0.42 eV on average (at worst 1.15 too low); and 10 loosely measured ones, most in nitrides, by 0.43 eV on average (at worst 1.15 too low). HSE06 did about as well. None was of a halogen or in HfO₂, ZrO₂ or Al₂O₃, and a measured barrier can include trapping or be along a harder direction. The search can miss a lower form or path. A second one, with other random starts and twice the effort, moved 3 of 97 barriers by over 0.1 eV. VASP, on the same structures, came within 0.02 eV of 18 r²SCAN barriers of closed-shell defects in hosts with a gap, on average, and 0.11 at worst.", "migration_barrier_eV": {"r2SCAN": 0.07, "HSE06": 0.04}, "r2SCAN_barrier_is_for_travel": "in all three dimensions", "directions": {"about": "These are r²SCAN's as relaxed, and those by extent count from form A. Directions and planes are in the conventional cell, and stand for their equivalents, which together may span more dimensions than one path does. All but the lowest had a lighter search, and so are upper bounds.", "r2SCAN_barriers_by_extent_of_travel_eV": {"in all three dimensions": 0.09}}, "path": {"about": "Structures and energies here are r²SCAN's as relaxed, before the final single points, and energies count from form A. A letter stands for all of a form's copies by symmetry, and a hop may be taken either way. Up to five of the lowest forms are listed, with those on the path. Other atoms than those named may lie well off their sites.", "forms": {"A": {"r2SCAN_energy_eV": 0.0, "is": "Pd between the sites. Nearest to the guest are 6 Ge at 2.47 to 2.55 Å."}}, "hops": [{"hop": 1, "between": ["A", "A"], "largest_moves": "Pd by 2.1 Å", "r2SCAN_energies_along_it_eV": [0.0, 0.09, 0.03, 0.0, 0.01, 0.01], "is_the_highest": true}], "a_sequence_of_hops_that_repeats": [1], "at_the_highest_saddle": "Nearest to the guest are 10 Ge at 2.51 to 3.04 Å."}, "r2SCAN_as_relaxed_by_sites_in_the_supercell_eV": {"64": 0.09, "216": 0.09, "64, for the larger cell's form and saddle": 0.09}, "structures": {"about": "The cells are the host's r²SCAN ones. The atoms are those within 4.5 Å of the guest, in Å from it, as r²SCAN relaxed them. The saddle needn't lie beside the lowest form.", "space_group": "Fd-3m (227)", "conventional_cell_ang": [[5.675, 0.0, 0.0], [0.0, 5.675, 0.0], [0.0, 0.0, 5.675]], "supercell_ang": [[0.0, -17.025, 0.0], [-17.025, 0.0, 0.0], [0.0, 0.0, -17.025]], "lowest_form": ["Pd 0.00 0.00 0.00", "Ge 1.01 -2.02 -1.00", "Ge 1.01 1.00 2.02", "Ge -2.02 1.01 -1.01", "Ge -0.50 -0.49 -2.44", "Ge -0.50 2.44 0.49", "Ge 2.45 -0.50 0.50", "Ge -1.85 -1.85 1.85", "Ge -3.35 -0.45 0.46", "Ge -0.45 -3.35 0.46", "Ge -0.45 -0.46 3.35", "Ge 0.94 0.94 -3.80", "Ge 0.94 3.80 -0.94", "Ge 3.80 0.94 -0.94", "Ge 2.35 2.35 -2.35"], "highest_saddle": ["Pd 0.00 0.00 0.00", "Ge -1.32 -1.51 1.51", "Ge -1.32 1.51 -1.51", "Ge 1.63 -1.44 -1.44", "Ge 1.63 1.44 1.44", "Ge -2.69 0.00 0.00", "Ge 0.16 -2.86 0.02", "Ge 0.16 -0.02 2.86", "Ge 0.16 0.02 -2.86", "Ge 0.16 2.87 -0.02", "Ge 3.04 0.00 0.00"]}, "warnings_in_any_run_including_those_set_aside": {"cutoff_below_recommended": "The cutoff of 420 eV is below the recommended 500 eV.", "lost_moment": "An atom or the cell lost its initial magnetic moment.", "neb_end_point": "The last end point has a residual force of 0.0816 eV/Å, so the barrier from this end point is underestimated.", "no_starting_moments": "The calculation may have missed a lower-energy magnetic state."}, "run_times": ["a first look at one charge, with several r²SCAN relaxations side by side, in our DFT code (65 atoms): 684 s on 16 vCPUs (AMD EPYC).", "a stretch of the search, which is many r²SCAN relaxations and elastic bands, in our DFT code, 2 runs (65 atoms): 5,015 to 6,477 s each on 16 vCPUs (AMD EPYC).", "r²SCAN single point, in our DFT code, 2 runs (65 atoms): 67 to 76 s each on 16 vCPUs (AMD EPYC).", "a stretch of the search, which is many r²SCAN relaxations and elastic bands, in our DFT code (217 atoms): 2,365 s on 32 vCPUs (AMD EPYC).", "r²SCAN single point, at the higher cutoff and on the finer mesh, in our DFT code, 2 runs (217 atoms): 592 to 1,015 s each on 16 vCPUs (AMD EPYC, Intel Xeon).", "relaxations in r²SCAN and then in HSE06, in our DFT code (65 atoms): 345 s on 16 vCPUs (AMD EPYC).", "elastic bands in r²SCAN and then in HSE06, with their ends' relaxations, in our DFT code (65 atoms): 1,591 s on 16 vCPUs (AMD EPYC).", "HSE06 single point, in our DFT code (65 atoms): 268 s on 16 vCPUs (AMD EPYC).", "r²SCAN single points that test a closed shell against spin-polarised states, in our DFT code (217 atoms): 798 s on 32 vCPUs (AMD EPYC).", "r²SCAN and HSE06 single points that test a closed shell against spin-polarised states, in our DFT code, 2 runs (65 atoms): 1,711 to 2,009 s each on 16 vCPUs (AMD EPYC)."]}